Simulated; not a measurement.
{"property": "binding energies and charge levels of a defect pair", "host": "4H-SiC", "formula": "SiC", "space_group": "P6_3mc", "defect": "C on a site of Si next to Cl on a site of C", "symbol": "C_Si–Cl_C", "method": "The defects' values and the gaps are calculated by DFT, and not measured. The main ones are the hybrid HSE06's, with r²SCAN's beside them where those were obtained. The program is the DFT code, a plane-wave PAW code, at 420 eV, with one mean-value k-point in each supercell. In every functional the cell is held at r²SCAN's lattice, and the host's sites and the distances between them are r²SCAN's. At each charge r²SCAN relaxed many starts in the small cell (sites, bonds made or broken, spins and random moves), and the best of those in the main cell. HSE06 then relaxed the best few at the charges that might be stable, with further starts where a carrier might settle on one atom. In the main cell the lowest states' energies add r²SCAN's change from that k-point to a 2×2×2 mesh. Charged cells have Kumagai and Oba's correction (Phys. Rev. B 89, 195205), by our own code, with the static permittivity. Band edges are the perfect crystal's in the same functional, a hybrid's from a coarse mesh plus r²SCAN's change to a fine one, and they aren't shifted to the measured gap. As a check of the size, r²SCAN's lowest structures were relaxed again in the large cell. There is no spin–orbit coupling, dispersion term or vibrational energy. Each run's spin is collinear and fixed. Open shells with no net spin were tried only on dangling bonds in a covalent crystal, or where some moments had turned over by themselves. Holes on separate anions were mostly tried only with parallel spins, so their net spin is undecided.", "known_error": "Against 60 measured levels of pairs, most of them in Si and none a deep one in an oxide, this method's HSE06 missed by 0.09 eV on average and by at most 0.42, so close levels or spins may be in the wrong order, and 14 of the 60 came out metastable or at or beyond a band's edge. Against 18 measured binding energies HSE06 missed by 0.21 eV on average and by at most 0.74, nearly always binding too strongly. Other functionals' values weren't checked against measurements. Levels in wide-gap oxides and nitrides are probably less sure, since they move with the share of exact exchange. The large cell moved about 95% of r²SCAN's levels and bindings by 0.09 eV or less, though it tends to move a layered host's further. Searching 61 defects again, with three times the random moves, found a lower state in HSE06 for 5 of them, by 0.2 to 0.5 eV, and at 7 of 183 stable charges.", "definitions": "The two parts are nearest neighbours of their kinds of site, and an interstitial lies beside its partner or on an atom beside it. A binding energy is the separate parts' energy less the pair's, so it's positive where they attract. At a fixed charge the parts share it in the cheapest way that their counted states allow, which may leave a hole (h⁺) or an electron (e⁻) to the crystal. At a given Fermi level each has its own stable charge, and electrons come and go at that level. A neutral defect is the lowest of its neutral state and its charged ones with their carriers given to the crystal, at the band's edge or self-trapped. Each charge has the lowest sites, shape and spin that were found for it, so a level may join states on unlike sites. Levels are thermodynamic. Stable charges, structures and unlabelled values are HSE06's. A level at or just beyond an edge is of a localised state, and may lie inside the real gap, above all where HSE06's is too narrow. Another functional's values are for the same charges, from its own valence band, and may lie outside its own gap. They're left out where no such state was obtained in it, or its lowest isn't counted. A state isn't counted if a carrier has over 30% of its weight spread on the far half of the atoms, so shallow, hydrogen-like levels are missing, and such a donor or acceptor shows as charged across the gap. Nor is one in which the host breaks down at an extreme charge, by joining its anions with more holes than the parts bring or by further atoms leaving their sites, though most that have a milder charge's shape do count, as do most pairs with v_O at +2. Such states weren't searched in full. A state's energy is its cell's less the perfect cell's, with its electrons exchanged at the valence band's top and no reservoir for its atoms. Its nearest atoms are in Å from its middle. An atom's moment is the spin in its share of the cell, which can be a neighbour's dangling bond's. A small v is a vacancy.", "notes_with_values_in_HSE06_unless_they_name_another_method": ["Some of these results are doubtful; see the notes after them."], "band_gap_eV": {"HSE06": 3.14, "r2SCAN": 2.6}, "binding_energies": {"at_fixed_charge": [{"reaction": "C_Si(0) + Cl_C(+3) → C_Si–Cl_C(+3)", "binding_eV": {"HSE06": 1.54, "r2SCAN": 1.65, "r2SCAN_in_the_large_cell": 1.61}}, {"reaction": "C_Si(0) + Cl_C(+2) → C_Si–Cl_C(+2)", "binding_eV": {"HSE06": 2.45, "r2SCAN": 2.44, "r2SCAN_in_the_large_cell": 2.38}}, {"reaction": "C_Si(0) + Cl_C(+1) → C_Si–Cl_C(+1)", "binding_eV": {"HSE06": 2.64, "r2SCAN": 2.62, "r2SCAN_in_the_large_cell": 2.54}}, {"reaction": "C_Si(0) + Cl_C(0) → C_Si–Cl_C(0)", "binding_eV": {"HSE06": 2.53, "r2SCAN": 2.5, "r2SCAN_in_the_large_cell": 2.45}}, {"reaction": "C_Si(0) + Cl_C(-1) → C_Si–Cl_C(-1)", "binding_eV": {"HSE06": 2.43, "r2SCAN": 2.41, "r2SCAN_in_the_large_cell": 2.4}}], "by_fermi_level_in_HSE06": [{"fermi_level": "the valence band's top", "reaction": "C_Si(0) + Cl_C(+3) → C_Si–Cl_C(+3)", "binding_eV": {"HSE06": 1.54}}, {"fermi_level": "mid-gap", "reaction": "C_Si(0) + Cl_C(+3) + e⁻ → C_Si–Cl_C(+2)", "binding_eV": {"HSE06": 2.2}}, {"fermi_level": "the conduction band's bottom", "reaction": "C_Si(0) + Cl_C(-1) → C_Si–Cl_C(-1)", "binding_eV": {"HSE06": 2.43}}], "between_neutral_defects_in_HSE06": {"binding_eV": {"HSE06": 2.53}, "with_their_carriers_in_the_crystal": []}, "further_apart_in_r2SCAN": {"charge": 3, "about": "Some pairings beyond nearest neighbours, on the nearest pair's kinds of site, each relaxed once at its spin, with no search. A negative energy means that it's bound more strongly.", "pairings": [{"sites_apart_Å": 3.61, "energy_above_the_nearest_pair_eV": {"r2SCAN": 1.7}}]}}, "stable_charges_in_HSE06": [3, 2, 1, 0, -1], "charge_transition_levels": [{"transition": "(+3/+2)", "above_valence_band_eV": {"HSE06": 0.92, "r2SCAN": 0.53, "r2SCAN_in_the_large_cell": 0.55}, "below_conduction_band_in_HSE06_eV": 2.22}, {"transition": "(+2/+1)", "above_valence_band_eV": {"HSE06": 2.0, "r2SCAN": 1.59, "r2SCAN_in_the_large_cell": 1.61}, "below_conduction_band_in_HSE06_eV": 1.14}, {"transition": "(+1/0)", "above_valence_band_eV": {"HSE06": 2.63, "r2SCAN": 2.15, "r2SCAN_in_the_large_cell": 2.11}, "below_conduction_band_in_HSE06_eV": 0.51}, {"transition": "(0/-1)", "above_valence_band_eV": {"HSE06": 2.91, "r2SCAN": 2.5, "r2SCAN_in_the_large_cell": 2.45}, "below_conduction_band_in_HSE06_eV": 0.23}], "parts_alone": {"C_Si": {"stable_charges_in_HSE06": [0], "charge_transition_levels": []}, "Cl_C": {"stable_charges_in_HSE06": [3, 2, 1, 0, -1], "charge_transition_levels": [{"transition": "(+3/+2)", "above_valence_band_eV": {"HSE06": 1.83, "r2SCAN": 1.32, "r2SCAN_in_the_large_cell": 1.33}, "below_conduction_band_in_HSE06_eV": 1.31}, {"transition": "(+2/+1)", "above_valence_band_eV": {"HSE06": 2.19, "r2SCAN": 1.77, "r2SCAN_in_the_large_cell": 1.77}, "below_conduction_band_in_HSE06_eV": 0.95}, {"transition": "(+1/0)", "above_valence_band_eV": {"HSE06": 2.52, "r2SCAN": 2.04, "r2SCAN_in_the_large_cell": 2.02}, "below_conduction_band_in_HSE06_eV": 0.62}, {"transition": "(0/-1)", "above_valence_band_eV": {"HSE06": 2.81, "r2SCAN": 2.4, "r2SCAN_in_the_large_cell": 2.4}, "below_conduction_band_in_HSE06_eV": 0.33}]}}, "states": [{"method": "HSE06, with r²SCAN's change to the finer mesh in its energy", "charge": 3, "stable_for_fermi_levels_eV": [0.0, 0.92], "net_spin_μB": 0, "structure": "One C lies 0.55 Å from a 4-fold site of Si, with 3 C at 1.52 to 1.53 Å. One Cl lies on a 4-fold site of C, with 3 Si at 2.22 to 2.23 Å and 1 C at 2.49 Å. Those two atoms are 2.49 Å apart.", "energy_eV": {"HSE06": -441.159}, "of_which_Kumagai_Oba_correction_eV": 1.483, "nearest_atoms": ["C 0.00 1.17 0.42", "Cl 0.00 -1.17 -0.42", "C 1.31 1.50 -0.27", "C -1.31 1.50 -0.27", "C 0.00 0.75 1.89", "Si 1.82 -2.20 0.34", "Si -1.82 -2.20 0.34", "Si 0.00 -1.15 -2.65"], "next_state_found": {"method": "HSE06, with r²SCAN's change to the finer mesh in its energy", "higher_by_eV": {"HSE06": 0.09}, "net_spin_μB": 0, "structure": "One C lies 0.55 Å from a 4-fold site of Si, with 3 C at 1.52 to 1.53 Å. One Cl lies on a 4-fold site of C, with 3 Si at 2.22 to 2.27 Å and 1 C at 2.50 Å. Those two atoms are 2.50 Å apart."}}, {"method": "HSE06, with r²SCAN's change to the finer mesh in its energy", "charge": 2, "stable_for_fermi_levels_eV": [0.92, 2.0], "net_spin_μB": 1, "structure": "One Cl lies on a 4-fold site of C, with 3 Si at 2.22 to 2.27 Å and 1 C at 2.53 Å. One C lies 0.62 Å from a 4-fold site of Si, with 3 C at 1.56 to 1.57 Å. Those two atoms are 2.53 Å apart. Its largest moments, in μB, are 0.57 on C.", "energy_eV": {"HSE06": -440.243}, "of_which_Kumagai_Oba_correction_eV": 0.654, "nearest_atoms": ["Cl -1.03 0.59 -0.44", "C 1.03 -0.59 0.44", "C 0.64 -0.37 1.93", "C 0.60 -1.91 -0.29", "C 1.96 0.43 -0.29", "Si -1.03 2.68 0.33", "Si -2.84 -0.45 0.33", "Si -1.04 0.60 -2.70", "Si 2.10 -2.96 0.26", "Si 3.62 -0.34 0.26"], "next_state_found": {"method": "HSE06, with r²SCAN's change to the finer mesh in its energy", "higher_by_eV": {"HSE06": 0.02}, "net_spin_μB": 1, "structure": "One C lies 0.62 Å from a 4-fold site of Si, with 3 C at 1.56 to 1.57 Å. One Cl lies on a 4-fold site of C, with 3 Si at 2.22 to 2.23 Å and 1 C at 2.52 Å. Those two atoms are 2.52 Å apart. Its largest moments, in μB, are 0.56 on C."}}, {"method": "HSE06, with r²SCAN's change to the finer mesh in its energy", "charge": 1, "stable_for_fermi_levels_eV": [2.0, 2.63], "net_spin_μB": 0, "structure": "One Cl lies on a 4-fold site of C, with 3 Si at 2.24 Å and 1 C at 2.65 Å. One C lies 0.82 Å from a 4-fold site of Si, with 3 C at 1.61 Å. Those two atoms are 2.65 Å apart.", "energy_eV": {"HSE06": -438.244}, "of_which_Kumagai_Oba_correction_eV": 0.175, "nearest_atoms": ["Cl 0.00 1.25 -0.44", "C 0.00 -1.25 0.44", "C 0.00 -0.55 1.89", "C 1.38 -1.34 -0.38", "C -1.38 -1.35 -0.37", "Si -1.81 2.37 0.26", "Si 1.81 2.36 0.26", "Si 0.00 1.31 -2.68", "Si 1.47 -3.12 0.20", "Si 0.00 -2.28 2.61", "Si -1.48 -3.13 0.19"], "next_state_found": {"method": "HSE06, with r²SCAN's change to the finer mesh in its energy", "higher_by_eV": {"HSE06": 0.02}, "net_spin_μB": 0, "structure": "One Cl lies on a 4-fold site of C, with 3 Si at 2.24 to 2.26 Å and 1 C at 2.64 Å. One C lies 0.79 Å from a 4-fold site of Si, with 3 C at 1.58 to 1.60 Å. Those two atoms are 2.64 Å apart."}}, {"method": "HSE06, with r²SCAN's change to the finer mesh in its energy", "charge": 0, "stable_for_fermi_levels_eV": [2.63, 2.91], "net_spin_μB": 1, "structure": "One Cl lies on a 4-fold site of C, with 3 Si at 2.18 to 2.51 Å and 1 C at 2.67 Å. One C lies 0.82 Å from a 4-fold site of Si, with 3 C at 1.61 Å. Those two atoms are 2.67 Å apart. Its largest moments, in μB, are 0.33 on Si.", "energy_eV": {"HSE06": -435.611}, "of_which_Kumagai_Oba_correction_eV": 0, "nearest_atoms": ["Cl 0.00 1.26 -0.44", "C 0.00 -1.26 0.44", "C 0.00 -0.56 1.89", "C 1.38 -1.35 -0.38", "C -1.38 -1.36 -0.38", "Si -1.77 2.34 0.25", "Si 1.77 2.33 0.25", "Si 1.47 -3.13 0.19", "Si 0.00 -2.29 2.60", "Si -1.48 -3.14 0.19", "Si 0.00 1.30 -2.95"], "next_state_found": {"method": "HSE06, with r²SCAN's change to the finer mesh in its energy", "higher_by_eV": {"HSE06": 0.15}, "net_spin_μB": 1, "structure": "One Cl lies on a 4-fold site of C, with 3 Si at 2.18 to 2.53 Å and 1 C at 2.68 Å. One C lies 0.82 Å from a 4-fold site of Si, with 3 C at 1.58 to 1.60 Å. Those two atoms are 2.68 Å apart. Its largest moments, in μB, are 0.34 on Si."}}, {"method": "HSE06, with r²SCAN's change to the finer mesh in its energy", "charge": -1, "stable_for_fermi_levels_eV": [2.91, 3.14], "net_spin_μB": 0, "structure": "One Cl lies on a 4-fold site of C, with 3 Si at 2.16 to 2.66 Å and 1 C at 2.68 Å. One C lies 0.82 Å from a 4-fold site of Si, with 3 C at 1.61 Å. Those two atoms are 2.68 Å apart. Of the host's other atoms, these have drawn together: Si–Si from 3.08 to 2.50 Å, Si–Si from 3.08 to 2.48 Å and Si–Si from 3.08 to 2.48 Å.", "energy_eV": {"HSE06": -432.703}, "of_which_Kumagai_Oba_correction_eV": 0.104, "nearest_atoms": ["Cl 0.00 1.27 -0.44", "C 0.00 -1.27 0.44", "C 0.00 -0.57 1.89", "C 1.39 -1.36 -0.38", "C -1.38 -1.36 -0.38", "Si 1.75 2.33 0.24", "Si -1.76 2.33 0.24", "Si 1.47 -3.13 0.19", "Si 0.00 -2.30 2.60", "Si -1.48 -3.14 0.18", "Si 0.00 1.29 -3.09"], "next_state_found": {"method": "HSE06", "higher_by_eV": {"HSE06": 0.32}, "net_spin_μB": 0, "structure": "One C lies 0.84 Å from a 4-fold site of Si, with 3 C at 1.59 to 1.61 Å. One Cl lies on a 4-fold site of C, with 3 Si at 2.16 to 2.66 Å and 1 C at 2.71 Å. Those two atoms are 2.71 Å apart. Of the host's other atoms, these have drawn together: Si–Si from 3.08 to 2.44 Å and Si–Si from 3.08 to 2.44 Å."}}, {"method": "HSE06, with r²SCAN's change to the finer mesh in its energy", "charge": -2, "stable_for_fermi_levels_eV": null, "net_spin_μB": 1, "structure": "One C lies 0.84 Å from a 4-fold site of Si, with 3 C at 1.61 Å. One Cl lies on a 4-fold site of C, with 3 Si at 2.10 to 2.62 Å and 1 C at 2.72 Å. Those two atoms are 2.72 Å apart. Of the host's other atoms, these have drawn together: Si–Si from 3.08 to 2.49 Å, Si–Si from 3.08 to 2.50 Å and Si–Si from 3.08 to 2.51 Å. Its largest moments, in μB, are 0.28 on Si.", "energy_eV": {"HSE06": -429.286}, "of_which_Kumagai_Oba_correction_eV": 0.484}, {"method": "HSE06, with r²SCAN's change to the finer mesh in its energy", "charge": -3, "stable_for_fermi_levels_eV": null, "net_spin_μB": 0, "structure": "One C lies 0.84 Å from a 4-fold site of Si, with 3 C at 1.61 Å. One Cl lies on a 4-fold site of C, with 3 Si at 2.07 to 2.60 Å. Those two atoms are 2.73 Å apart. Of the host's other atoms, these have drawn together: Si–Si from 3.08 to 2.51 Å, Si–Si from 3.08 to 2.49 Å, Si–Si from 3.08 to 2.49 Å, Si–Si from 3.08 to 2.50 Å and Si–Si from 3.08 to 2.51 Å, and 1 more pairs.", "energy_eV": {"HSE06": -425.757}, "of_which_Kumagai_Oba_correction_eV": 1.113}], "search": {"charges_tried": [-3, -2, -1, 0, 1, 2, 3, 4, 5], "r2SCAN_relaxations_in_the_small_cell": 526, "r2SCAN_relaxations_in_the_main_cell": 60, "HSE06_relaxations": 30}, "host_crystal": {"lattice": "relaxed in r²SCAN", "primitive_cell_Å": ["3.0775 0.0000 0.0000", "-1.5388 2.6652 0.0000", "0.0000 0.0000 10.0765"], "atoms_Å": ["Si 0.0000 0.0000 10.0762", "Si 0.0000 0.0000 5.0380", "Si 0.0000 1.7768 2.5194", "Si 1.5388 0.8884 7.5577", "C 0.0000 0.0000 1.8885", "C 0.0000 0.0000 6.9268", "C 0.0000 1.7768 4.4143", "C 1.5388 0.8884 9.4526"], "static_permittivity_in_r2SCAN_xx_yy_zz": [9.7, 9.7, 10.4], "supercells": {"small": {"atoms": 96, "nearest_image_Å": 10.7}, "main": {"atoms": 160, "nearest_image_Å": 12.3, "matrix": [[0, 4, 0], [2, -1, -1], [-5, -2, 0]], "k_point": [0.188, 0.145, 0.25]}, "large": {"atoms": 320, "nearest_image_Å": 15.9}}}, "notes_on_the_results": {"notes_with_values_in_HSE06_unless_they_name_another_method": ["C_Si–Cl_C(-1) is metastable: in r²SCAN the same atoms are 0.62 eV lower as another defect, which isn't counted and wasn't itself searched. There: One Cl lies 0.52 Å from a 4-fold site of Si, with 3 C at 1.92 to 2.22 Å.", "In r²SCAN, at some Fermi levels, the atoms of C_Si–Cl_C are lower as another defect of charge -3, which isn't counted. There: One Cl lies 0.73 Å from a 4-fold site of Si, with 2 C at 1.82 to 2.21 Å.", "Cl_C(+1) has another spin within 0.1 eV, so its spin is undecided."]}, "run_times": ["search of many r²SCAN relaxations, four at a time, in the small cell, 13 runs (96 atoms): 563 to 1,176 s each on 16 vCPUs (AMD EPYC).", "r²SCAN relaxation, in the main cell, 62 runs: 28 to 143 s each on 8 vCPUs (AMD EPYC, Intel Xeon).", "HSE06 band edges, in the primitive cell (8 atoms): 8 s on 32 vCPUs (AMD EPYC).", "r²SCAN band edges, in the primitive cell, 2 runs (8 atoms): 6 to 10 s each on 32 vCPUs (AMD EPYC).", "HSE06 relaxation, in the main cell, 31 runs: 5 to 11 s each on one H100.", "r²SCAN single point, in the main cell on 2×2×2 k-points, 33 runs: 27 to 129 s each on 16 vCPUs (AMD EPYC, Intel Xeon).", "r²SCAN single point, in the main cell, 12 runs: 19 to 52 s each on 8 vCPUs (AMD EPYC, Intel Xeon).", "r²SCAN relaxation, in the large cell: 31 s on 32 vCPUs (AMD EPYC).", "r²SCAN relaxation, in the large cell, 5 runs: 4 to 7 s each on one H100."]}